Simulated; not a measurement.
{"formula": "NaTcO4", "space_group": "I4_1/a", "property": "refractive index and optical absorption", "method": {"name": "r²SCAN by independent particles, moved to HSE06's gap, without excitons, local fields, phonons or spin–orbit coupling", "program": "dft", "known_error": "In our tests on 54 crystals with direct gaps over 1.2 eV, it missed the refractive index measured below the gap by 3% on average, while Abbe numbers were about a quarter too high, and absorption near the edge was often only half the measured."}, "notes": ["The onsets share the error of HSE06's gap. In our tests on 35 oxides of early transition metals to which it gave over 4 eV, HSE06's gap was always wider than the measured one, mostly an edge of absorption, by 1.0 eV on average.", "The remaining notes are on the crystal's structure and ground state.", "The gap in r²SCAN is typically 20 to 30% too narrow, by our tests."], "caution": "The crystal's structure or ground state is in some doubt; see the notes after the results.", "structure": {"origin_choice": 2, "cell": {"a": 5.305, "c": 11.659}, "sites": [["Na", "4a", 0, 0.25, 0.125], ["Tc", "4b", 0, 0.25, 0.625], ["O", "16f", 0.133, 0.0177, 0.7078]], "relaxed_in": "r²SCAN", "starting_structure": "a calculated one from the Open Quantum Materials Database"}, "values": {"refractive_index_at_long_wavelengths": 2.05, "electronic_permittivity": 4.22, "refractive_index_at_589_nm": 2.13, "refractive_index_at_589_nm_by_polarisation": {"across c": 2.14, "along c": 2.12}, "birefringence_at_long_wavelengths": 0.016, "birefringence_at_589_nm": 0.013, "abbe_number": 19, "onset_of_direct_absorption_at_1_per_μm_eV": 4.48, "onset_above_band_gap_eV": 0.27, "onset_of_direct_absorption_at_10_per_μm_eV": 4.61, "direct_absorption_at_589_nm_per_μm": 0, "efficiency_of_an_ideal_solar_cell_0.5_μm_thick_by_direct_absorption_percent": 0.0}, "ground_state": {"method": "r²SCAN", "program": "dft", "energy_above_hull_meV_per_atom": 0, "magnetic_order": "none"}, "notes_on_the_results": {"notes": ["Every transition is moved up by 1.02 eV, which makes the least direct gap 4.21 eV, as in HSE06. That is also its band gap.", "The transition across r²SCAN's least direct gap, at Γ, is forbidden or nearly so: its Kane energy 2|p|²/m is under 0.01 eV. The first transition at that point whose mean Kane energy is 1 eV or more lies 0.79 eV higher.", "Up to 11 eV, the mean ε₂, smoothed, has peaks of 9.1 at 5.1 eV and 7.4 at 9.0 eV.", "The remaining notes are on the crystal's structure and ground state.", "Learned potentials relaxed some other structures of this formula and put them higher, and DFT didn't calculate them, so one may still be lower."]}, "run_times": {"this_property": ["HSE06 single point with band energies (12 atoms, 32 k-points, bands at 2 k-points): 11 s on 16 vCPUs (AMD EPYC).", "r²SCAN single point with independent-particle optics, 2 runs (12 atoms, 128 k-points): 13 s (1 k-point for the optics, 30 empty bands) and 2.0 min (46 empty bands) on 4 vCPUs (AMD EPYC).", "Together these used 12 vCPU-minutes."]}}